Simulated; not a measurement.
{"formula": "Mg2Rh3O8", "space_group": "C2/m", "property": "magnetic ground state among collinear orders", "method": {"name": "r²SCAN", "program": "dft", "known_error": "On oxides and halides that come out as metals without a U in our tests, it told rightly whether a magnet has a net moment or is an antiferromagnet in 25 of 44, and gave moments to 32 of 38 that have no magnetic order. Its competing phases and elements may have used any of our builds. Put on one zero, their energies agreed within 0.13 meV per atom in nine of ten, but about one magnetic run in fifty ended in another state."}, "notes": ["The moments are spins alone, and a site's is that within a sphere whose radius is about 0.4 of its atom's shortest bond. That holds only a third to three quarters of a 4d or 5d ion's spin.", "A label such as Rh1 counts that element's sites, in the structure's order.", "Without a U, r²SCAN can turn an insulating oxide or halide with moments into a metal.", "r²SCAN can give a metal moments that are too large, or that the real one lacks, and can choose the wrong order."], "caution": "Some of these results are doubtful; see the notes after them.", "values": {"magnetic_order": "antiferromagnetic", "kind_of_order_is_decided_in_this_method": false, "net_moment_μB_per_formula_unit": 0.0, "site_moments_μB": {"Rh1": [0.31, -0.31], "Rh2": [0.53, -0.53], "O1": [0.09, -0.09], "O2": [0.27, -0.27], "O3": [0.06, -0.06]}, "list_of_orders": [{"order": "the ground state's order (spins opposed in none of the Rh1–Rh2 pairs at 3.00 Å, all of the Rh2–Rh2 pairs at 4.84 Å and all of the Rh1–Rh2 pairs at 5.25 Å)", "energy_meV_per_magnetic_atom": -2.5}, {"order": "spins opposed in half of the Rh1–Rh2 pairs at 3.00 Å, all of the Rh2–Rh2 pairs at 4.84 Å and half of the Rh1–Rh2 pairs at 5.25 Å", "energy_meV_per_magnetic_atom": -1.4}, {"order": "parallel spins", "energy_meV_per_magnetic_atom": 0}]}, "structure": {"cell": {"a": 9.676, "b": 5.94, "c": 5.183, "beta": 100.89}, "sites": [["Mg", "4i", 0.2902, 0, 0.9195], ["Rh", "2a", 0, 0, 0], ["Rh", "4h", 0, 0.2563, 0.5], ["O", "4i", 0.1016, 0, 0.3723], ["O", "4i", 0.3943, 0, 0.6202], ["O", "8j", 0.121, 0.2298, 0.8602]], "relaxed_in": "r²SCAN", "starting_structure": "a calculated one from the Alexandria database"}, "ground_state": {"method": "r²SCAN", "program": "dft", "energy_above_hull_meV_per_atom": 106}, "notes_on_the_results": {"notes": ["By their coarse meshes of k-points, the list's energies can be several meV off.", "Another structure of this formula, one built by analogy in space group P6_3mc, lies 36 meV per atom below the crystal.", "The magnetic order is undecided, since the lowest states are too close to rank with confidence. One of them has a net moment of 3.0 μB per formula unit, and the values are for another. Spins are parallel out to 3.05 Å, and opposed in all of the Rh2–Rh2 pairs at 4.84 Å and in none of the Rh1–Rh2 pairs at 5.12 Å. The spins form alternating (100) layers, 4.8 Å apart.", "This is the lowest state found from 14 collinear starts. The list's distances and energies, per Rh, are from rougher runs with fewer k-points, on the structure relaxed from parallel spins. With the two compared states relaxed and with the full k-points, this state lies 3.3 meV per Rh below parallel spins. The list leaves out further states, from +3.7 up.", "The ground state leaves out spin–orbit coupling, which is strong on Rh, and can change or remove the moments, and with them the order and any gap."]}}